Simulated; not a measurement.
{"material": "amorphous Sb₁₇Te₅₁Se₃₂", "family": "selector and phase-change alloys", "design": {"base": "Te", "second": "Sb", "second_percent": 17, "third": "Se", "third_percent": 32, "fourth": null, "fourth_percent": 0}, "nominal_atomic_percent": {"Sb": 17.0, "Se": 32.0, "Te": 51.0}, "method": "One cell of this glass. A learned potential (a NEP) made a melt of about 100 atoms at 1400 K. The DFT code then cooled it on r²SCAN+rVV10's own forces, from 1200 to 300 K at 14 K/ps under 0.3 GPa, at Γ, with large-core PAW datasets, a cutoff of 300 eV, a smearing of 0.15 eV, steps of 10 fs and a loose convergence of the electrons. It then relaxed the atoms and the volume at 0 K, with its usual datasets. One cell's values scatter about the glass's. The load was chosen to bring six trial glasses near their measured densities when a learned potential cooled them. So fast a quench leaves more disorder than a real glass has, and the composition may really crystallise or unmix. The DFT code calculated the cells in r²SCAN+rVV10 at Γ, without spin. A cell counts as relaxed if no force is over 0.15 eV/Å. A learned potential proposes how the ions follow a strain or a field, and directions in which it slides are pinned. That can leave one cell's modulus a fifth too high. The moduli are Voigt's averages, an upper bound. Neighbours are counted within 0.4 Å of the sum of their covalent radii but not across four-membered rings, and their means are over the atoms. The mean bond length averages each kind of bond's median. The formation energy is from the elements' crystals, in the same build and at the same cutoff but on their own k-meshes, with no correction. The electrons' responses are plain r²SCAN's. ε∞ and the Born charges are by perturbation theory, on a shifted 2×2×2 mesh. The spectrum is the DFT code's, of independent electrons on a 2×2×2 mesh, with the empty bands raised by HSE06's shift. Tauc's line is fitted where α is 100,000 to 400,000 per cm. The index is at 1550 nm, from that spectrum alone. The index leaves out the defects' absorption, below the Tauc gap or under 0.25 eV in r²SCAN. From that cut up to the foot of the range of Tauc's fit, or to 0.2 eV above the cut if that is higher, ε₂ is capped by a curve of Tauc's form, (1 − cut/E)², which is scaled to meet the spectrum there, so that ε₂ falls to zero with no step. That shape is a choice. The cut, and the share of ε₂ that the cap keeps, are the whole glass's. A nearly gapless cell's index can be a fifth from the others'. In plain r²SCAN this cell's gap is 0.78 eV at Γ, but 0.52 eV on the spectrum's mesh, so a gap at Γ overstates its band gap.", "check_against_measurements": "None of these values has been checked against measurements.", "atoms_in_the_cell": {"Sb": 16, "Se": 31, "Te": 49}, "density_g_per_cm3": 5.404, "youngs_modulus_gpa": null, "mean_coordination": 2.396, "mean_bond_length_angstrom": 2.72, "formation_energy_ev_per_atom": 0.004, "static_dielectric_constant": 33.358, "refractive_index": 4.027, "tauc_gap_ev": 0.826, "bulk_modulus_gpa": null, "shear_modulus_gpa": null, "electronic_dielectric_constant": 14.696, "hse06_gap_between_levels_at_gamma_ev": 1.042, "failures": [], "structure_relaxed_by_dft": {"cubic_cell_side_angstrom": 14.846, "positions_angstrom": {"Sb": [[2.241, 4.841, 10.771], [5.747, 7.605, 0.726], [6.093, 10.326, 5.443], [13.687, 9.988, 4.399], [11.081, 9.408, 7.637], [11.39, 12.893, 6.38], [3.488, 6.594, 3.924], [1.111, 1.805, 4.454], [5.501, 13.906, 2.644], [1.781, 13.469, 6.397], [0.552, 5.741, 6.078], [11.945, 7.628, 12.781], [1.287, 10.441, 13.773], [1.653, 14.553, 0.069], [14.166, 13.311, 2.923], [1.838, 6.795, 14.202]], "Se": [[11.184, 13.271, 8.912], [13.266, 11.074, 6.855], [0.889, 6.879, 3.764], [11.207, 2.395, 13.454], [6.554, 5.944, 2.571], [2.712, 8.541, 12.395], [9.571, 11.034, 6.336], [0.968, 11.222, 3.851], [7.343, 2.976, 12.716], [5.065, 0.93, 0.427], [12.237, 3.73, 7.061], [13.653, 4.009, 3.038], [11.806, 4.572, 10.835], [6.654, 9.823, 2.905], [14.748, 8.551, 0.029], [14.58, 12.794, 0.091], [14.358, 14.631, 5.533], [14.496, 10.981, 11.735], [4.94, 12.591, 5.014], [8.91, 1.041, 7.921], [3.397, 8.137, 1.704], [10.101, 8.214, 11.106], [0.419, 8.15, 7.15], [2.992, 5.238, 6.618], [12.124, 11.699, 3.205], [12.106, 2.305, 3.545], [0.35, 5.456, 12.396], [10.017, 0.645, 12.467], [4.887, 5.714, 13.871], [7.843, 11.318, 12.001], [12.541, 0.683, 10.197]], "Te": [[0.597, 2.954, 9.346], [5.409, 10.479, 12.327], [8.439, 13.029, 2.726], [2.395, 14.621, 2.86], [4.049, 11.759, 1.249], [3.505, 9.243, 5.914], [3.451, 2.703, 12.249], [7.262, 14.346, 6.523], [7.769, 3.289, 7.576], [10.697, 6.497, 1.991], [12.925, 5.129, 0.872], [5.591, 7.006, 11.739], [4.457, 12.895, 8.449], [6.768, 1.364, 4.521], [11.121, 13.354, 13.394], [7.988, 13.278, 10.257], [10.766, 10.736, 10.126], [8.438, 7.615, 8.052], [13.322, 2.594, 11.761], [3.179, 3.759, 3.082], [1.446, 7.997, 9.498], [0.032, 1.975, 0.379], [5.54, 14.457, 10.556], [6.441, 9.306, 8.958], [2.464, 3.317, 0.247], [9.173, 9.823, 0.282], [8.502, 3.725, 0.081], [13.113, 5.359, 8.829], [4.419, 7.451, 7.867], [11.715, 6.975, 4.637], [10.267, 5.101, 6.114], [2.389, 11.783, 9.927], [7.529, 7.033, 5.454], [9.049, 6.339, 14.077], [3.026, 1.159, 6.394], [0.468, 13.533, 8.933], [7.043, 0.516, 13.728], [8.193, 12.445, 14.717], [13.578, 14.226, 12.21], [1.976, 0.788, 10.597], [11.845, 9.904, 14.513], [7.807, 5.426, 11.222], [4.329, 12.701, 13.519], [9.163, 0.85, 3.02], [6.121, 3.67, 9.702], [5.881, 3.558, 1.674], [13.779, 8.799, 10.612], [12.094, 0.446, 1.712], [8.9, 8.639, 3.593]]}}, "notes_on_the_results": {"why_null": "Values of youngs_modulus_gpa, bulk_modulus_gpa and shear_modulus_gpa that aren't known to be sound are left out."}, "run_times": ["melt and quench on a learned NEP in LAMMPS, and an anneal on PET-MAD-S 1.6, of which only 4 hot melts are used here, 6 runs (96 to 104 atoms): 955 to 1,122 s each on 4 vCPUs (AMD EPYC).", "r²SCAN+rVV10 dynamics in the DFT code, for one of a quench's four stages, 16 runs (96 to 104 atoms): 160 to 232 s each on one H100.", "r²SCAN+rVV10 relaxation, 4 runs (96 to 104 atoms): 396 to 743 s each on 8 vCPUs (Intel Xeon).", "r²SCAN optical spectrum and HSE06 levels in the DFT code, 4 runs (96 to 104 atoms): 130 to 344 s each on 16 vCPUs (AMD EPYC).", "r²SCAN+rVV10 elastic constants in the DFT code, with the ions' moves proposed by the learned potential PET-MAD-S 1.6, 4 runs (96 to 104 atoms): 306 to 901 s each on 16 vCPUs (AMD EPYC, Intel Xeon).", "r²SCAN response to a field in the DFT code, 3 runs (96 to 104 atoms): 25 to 32 s each on one H100.", "r²SCAN+rVV10 force constants in the DFT code, along moves proposed by the learned potential PET-MAD-S 1.6, 3 runs (96 to 104 atoms): 157 to 276 s each on 16 vCPUs (AMD EPYC, Intel Xeon)."]}